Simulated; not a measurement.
{"subject": "Segregation of Mg to the coincidence interface of Mo(110) with N-terminated WC-type TaN(0001)", "series": ["Guests at the coincidence interface of Mo(110) with N-terminated WC-type TaN(0001), in which the guest changes", "Mg at the interfaces of Mo (bcc), in which the other material or the faces that meet changes"], "method": "Plane-wave PAW r²SCAN, at a cutoff of 510 eV, with no spin–orbit coupling, zero-point energy or entropy. The periodic cell has 187 sites and one guest for every 1.05 nm² of the interface, 7.7 Å from its images. Its size is fixed, and its second interface, whose atoms are held, is 12.6 Å away across the Mo. The learned potential PET-MAD proposed forms at the interface from 44 starts. r²SCAN relaxed 8 of those forms, mostly the likeliest to be lowest. The perfect crystal, in a cell of 128 sites, was searched likewise. The starts had the guest both on sites and in holes, and an atom that it replaces goes to the perfect crystal. A guest beside a vacancy wasn't tried, and a large one may lie lower there. Nor was it tried on the sites of the TaN or inside that, where it may lie lower. Relaxations ran to 0.015 eV/Å, looser than the program's default, on 3 k-points with a Gaussian smearing of 0.25 eV. Each energy is a single point on 24 k-points, at a smearing of 0.15 eV, with a search for lower electronic states, extrapolated to no smearing. In those the program solves a few k-points and interpolates to the rest, which isn't its default, and the search's trials take a coarser mesh. The other cells' meshes are about as dense. The other methods are such single points on r²SCAN's lowest structures, scaled to their own volume of Mo: PBEsol (480 eV, lengths × 0.9932) and RPBE (480 eV, lengths × 1.008). Neighbours are an element's atoms up to 1.25 times as far as its nearest. A segregation energy is a form's energy less that of the guest's lowest form in the perfect crystal, so a negative one means that the interface binds it. Whether the guest would dissolve or precipitate isn't tested.", "known_errors": "In our tests on 6 cases at interfaces, twice the area moved the lowest segregation energy by 0.04 eV on average (8% of the mean size, and at most 0.11 eV), and the change in the work of separation by 0.07 eV on average (8% of the mean size, and at most 0.18 eV). Harder searches on other potentials found a form over 0.05 eV lower, in the bulk or at the interface, in none of 20 random cases, and on the faces in 4 of 20. None of those tests had a compound wire or SiO2. ", "lab_check": "Too few measurements could be compared to pass or fail our segregation energies at interfaces. Against the only one, a loosely measured enthalpy at Al's interface with Al₂O₃, r²SCAN bound the guest too weakly, by 57% of the measured size.", "clean_interface": {"method": "r²SCAN", "surface_cells_of_wire_and_partner": [15, 14], "angle_between_their_shortest_lattice_vectors_deg": 0.4, "wire_strain_percent": 0, "partner_principal_strains_percent": [1.4, -0.7], "wire_thickness_A": 12.6, "partner_thickness_A": 10.1, "wire_atoms_in_a_full_layer": 15, "wire_atoms_added_at_the_interface": -1, "wires_outer_layers": [{"atoms": 14, "spacing_from_the_partners_first_layer_A": 1.42}], "pairs_across_the_interface": {"Mo-N": {"shortest_A": 2.14, "within_2.7_A": {"pairs_per_nm2": 39.9, "mean_A": 2.22}}, "Mo-Ta": {"shortest_A": 2.81, "within_3.89_A": {"pairs_per_nm2": 13.3, "mean_A": 2.83}}}, "work_of_separation_J_m2": 5.68, "parted_face": "The faces keep the interface's own arrangement or number of atoms, so they aren't both perfect.", "work_of_adhesion_against_a_perfect_face_J_m2": 5.22, "work_of_parting_one_layer_within_the_wire_J_m2": 5.94, "found_by": "learned potentials' searches over translations and the number of the wire's atoms, with the lowest forms relaxed in r²SCAN. The orientation and termination were chosen, and the interface was kept sharp."}, "in_the_perfect_crystal": [{"form": "in place of Mo", "r²SCAN": {"site_without_the_guest": {"neighbours": "14 Mo at a mean 2.91 Å", "Voronoi_volume_A3": 15.6}, "guest_to_neighbours_A": {"Mo": [2.78, 2.78, 2.78, 2.78, 2.78, 2.78, 2.78, 2.78, 3.12, 3.12, 3.12, 3.12, 3.12, 3.12]}, "guest_Voronoi_volume_A3": 16.1, "largest_move_of_the_host_A": 0.05, "guest_Bader_charge_e": 1.57}}], "at_the_interface": [{"form": "in place of Mo, 0.7 Å from the plane", "such_places_per_nm2": 0.95, "r²SCAN": {"site_without_the_guest": {"neighbours": "3 N at a mean 2.21 Å, 9 Mo at a mean 2.93 Å and 1 Ta at a mean 2.82 Å", "Voronoi_volume_A3": 13.8}, "guest_to_neighbours_A": {"N": [2.15, 2.2, 2.35], "Mo": [2.72, 2.88, 2.95, 3.02, 3.03, 3.04, 3.05, 3.05, 3.07], "Ta": [2.76]}, "guest_Voronoi_volume_A3": 14.3, "largest_move_of_the_host_A": 0.14, "guest_Bader_charge_e": 1.64, "segregation_energy_eV": -1.16}}, {"form": "in place of Mo, 0.7 Å from the plane", "such_places_per_nm2": 0.95, "r²SCAN": {"site_without_the_guest": {"neighbours": "3 N at a mean 2.21 Å, 9 Mo at a mean 2.94 Å and 1 Ta at a mean 2.81 Å", "Voronoi_volume_A3": 13.9}, "guest_to_neighbours_A": {"N": [2.14, 2.21, 2.32], "Mo": [2.73, 2.86, 2.88, 3.01, 3.03, 3.07, 3.1, 3.1, 3.15], "Ta": [2.74]}, "guest_Voronoi_volume_A3": 14.4, "largest_move_of_the_host_A": 0.16, "guest_Bader_charge_e": 1.64, "segregation_energy_eV": -1.15}}, {"form": "in place of Mo, 0.7 Å from the plane", "such_places_per_nm2": 0.95, "r²SCAN": {"site_without_the_guest": {"neighbours": "3 N at a mean 2.22 Å, 9 Mo at a mean 2.91 Å and 1 Ta at a mean 2.84 Å", "Voronoi_volume_A3": 13.7}, "guest_to_neighbours_A": {"N": [2.16, 2.19, 2.36], "Mo": [2.72, 2.93, 2.96, 2.99, 3.0, 3.02, 3.02, 3.03, 3.07], "Ta": [2.76]}, "guest_Voronoi_volume_A3": 14.3, "largest_move_of_the_host_A": 0.1, "guest_Bader_charge_e": 1.64, "segregation_energy_eV": -1.08}}, {"form": "in place of Mo, 0.7 Å from the plane", "such_places_per_nm2": 0.95, "r²SCAN": {"site_without_the_guest": {"neighbours": "3 N at a mean 2.22 Å, 8 Mo at a mean 2.90 Å and 1 Ta at a mean 2.82 Å", "Voronoi_volume_A3": 14.0}, "guest_to_neighbours_A": {"N": [2.15, 2.22, 2.28], "Ta": [2.73], "Mo": [2.74, 2.83, 2.87, 2.99, 3.05, 3.08, 3.1, 3.11, 3.28]}, "guest_Voronoi_volume_A3": 14.5, "largest_move_of_the_host_A": 0.2, "guest_Bader_charge_e": 1.64, "segregation_energy_eV": -1.05}}, {"form": "in place of Mo, 0.7 Å from the plane", "such_places_per_nm2": 0.95, "r²SCAN": {"site_without_the_guest": {"neighbours": "3 N at a mean 2.22 Å, 10 Mo at a mean 2.94 Å and 1 Ta at a mean 2.84 Å", "Voronoi_volume_A3": 13.5}, "guest_to_neighbours_A": {"N": [2.16, 2.2, 2.33], "Mo": [2.73, 2.89, 2.95, 2.96, 2.98, 3.0, 3.0, 3.08, 3.12, 3.33], "Ta": [2.76]}, "guest_Voronoi_volume_A3": 14.2, "largest_move_of_the_host_A": 0.12, "guest_Bader_charge_e": 1.64, "segregation_energy_eV": -0.93}}, {"form": "in place of Mo, 0.7 Å from the plane", "such_places_per_nm2": 0.95, "r²SCAN": {"site_without_the_guest": {"neighbours": "3 N at a mean 2.22 Å, 8 Mo at a mean 2.90 Å and 1 Ta at a mean 2.82 Å", "Voronoi_volume_A3": 13.9}, "guest_to_neighbours_A": {"N": [2.16, 2.22, 2.23], "Ta": [2.72], "Mo": [2.77, 2.8, 2.93, 2.95, 3.01, 3.02, 3.05, 3.11]}, "guest_Voronoi_volume_A3": 14.4, "largest_move_of_the_host_A": 0.09, "guest_Bader_charge_e": 1.63, "segregation_energy_eV": -0.9}}, {"form": "in place of Mo, 0.7 Å from the plane (the tightest site)", "such_places_per_nm2": 0.95, "r²SCAN": {"site_without_the_guest": {"neighbours": "3 N at a mean 2.22 Å, 10 Mo at a mean 2.95 Å and 1 Ta at a mean 2.83 Å", "Voronoi_volume_A3": 13.5}, "guest_to_neighbours_A": {"N": [2.21, 2.21, 2.24], "Ta": [2.75], "Mo": [2.8, 2.81, 2.91, 2.91, 2.95, 2.99, 3.05, 3.06, 3.13, 3.36]}, "guest_Voronoi_volume_A3": 14.0, "largest_move_of_the_host_A": 0.06, "guest_Bader_charge_e": 1.64, "segregation_energy_eV": -0.67}}, {"form": "in place of Mo, 3.0 Å from the plane (the roomiest site)", "such_places_per_nm2": 0.95, "r²SCAN": {"site_without_the_guest": {"neighbours": "13 Mo at a mean 2.92 Å", "Voronoi_volume_A3": 16.3}, "guest_to_neighbours_A": {"Mo": [2.73, 2.75, 2.77, 2.77, 2.79, 2.8, 2.81, 2.87, 3.11, 3.12, 3.2, 3.23, 3.27]}, "guest_Voronoi_volume_A3": 16.8, "largest_move_of_the_host_A": 0.18, "guest_Bader_charge_e": 1.55, "segregation_energy_eV": -0.02}}], "lowest_form": {"segregation_energy_eV": {"r²SCAN": -1.16, "PBEsol": -0.92, "RPBE": -1.04}, "agreement": "The methods agree on the sign. In r²SCAN, PBEsol and RPBE the interface binds the guest. They span 0.24 eV, or 21% of the largest."}, "cohesion": {"method": "The cell is parted between its two materials by 13 Å of vacuum, with a dipole correction, and relaxed. The change in the work of separation is the guest's energy on the faces less that in its lowest form at the interface (Rice and Wang's measure), so a positive one strengthens it and a negative one embrittles it. This is ideal brittle parting, with no plasticity, and it matters only as far as the guest gathers there. r²SCAN relaxed 7 of the potential's forms on the faces. Some places that would also draw an added Mo atom out of the perfect crystal aren't counted for an added guest. The two materials stay joined at the cell's second interface.", "lab_check": "This sort missed its lab check, of the sign of a guest's effect on adhesion. With the guest in the lowest form that counted on either face, r²SCAN (in some cases r²SCAN+rVV10) had the right sign in 12 of 13 cases where it lowers a measured adhesion, and in 6 of 11 where it raises one (3 of 11 before we found values on oxides' faces unsound, and stopped counting them). With the guest kept on the wire's face those were 9 of 13 and 9 of 11. Most of the measurements are loose, and a bare face can be far more reactive than a real one.", "doubts": ["Some of these results are doubtful; see the notes after them."], "with_the_guest_on_the_face_of_the_wire": {"form": "in place of Mo, 0.2 Å beyond the outermost plane of the face of Mo", "r²SCAN": {"site_without_the_guest": {"neighbours": "8 Mo at a mean 2.82 Å"}, "guest_off_that_site_A": 0.55, "guest_to_neighbours_A": {"Mo": [2.87, 2.91, 2.99, 3.05, 3.09, 3.09, 3.11, 3.54]}, "largest_move_of_the_host_A": 0.18, "guest_Bader_charge_e": 1.29, "change_in_work_function_eV": -0.05, "segregation_energy_eV": -1.81}, "change_in_work_of_separation_eV_per_guest": {"r²SCAN": -0.65, "PBEsol": -0.93, "RPBE": -0.63}}, "with_the_guest_on_the_face_of_the_other_material": {"form": "added, 1.3 Å beyond the outermost plane of the face of TaN", "r²SCAN": {"guest_to_neighbours_A": {"N": [2.0, 2.02, 2.02]}, "largest_move_of_the_host_A": 0.15, "guest_Bader_charge_e": 1.72, "change_in_work_function_eV": -1.72}}, "notes_on_the_results": {"doubts": ["So its faces are metastable, and the value of a guest that disturbs them is unsure by up to about 1.5 eV."]}}, "structure": {"about": "The lowest form at the interface, relaxed in r²SCAN, in Å, from the guest outwards. The interface is normal to z.", "cell": [[0.0, 7.718, 0.0], [-13.643, 0.0, 0.0], [0.611, 1.803, 22.695]], "atoms": "Mg 0.00 0.00 0.00; N 1.34 -0.93 1.40; N -1.68 -0.35 1.37; N 0.33 1.86 1.39; Mo 1.11 0.85 -2.34; Ta -0.01 0.20 2.75; Mo -1.95 -2.12 -0.06; Mo -1.63 0.75 -2.34; Mo 2.99 -0.43 -0.08; Mo 1.02 -2.85 -0.10; Mo -0.73 -1.75 -2.37; Mo 2.01 2.29 -0.07; Mo -0.95 2.90 -0.03; Mo -2.94 0.87 -0.05; N -0.65 -3.13 1.34; Mo 2.00 -1.74 -2.28; N 3.27 1.30 1.37; Ta 0.98 -2.54 2.75; N -2.65 2.47 1.38; Ta -1.97 -1.97 2.77; Ta 2.92 -0.34 2.77; Ta -2.94 0.79 2.78; Mo 0.18 3.42 -2.35; Ta 1.94 2.41 2.77; Ta -0.98 2.97 2.77; N 1.30 -0.89 4.21; Mo 3.83 0.75 -2.26; N -1.63 -0.33 4.21; N 2.31 -3.68 1.37; Mo 0.17 -0.53 -4.57; N -3.63 -2.46 1.40; Mo -3.50 -1.91 -2.32; N 0.33 1.87 4.21; N 4.25 -1.43 1.39; Mo -2.57 3.24 -2.34; N -4.59 0.30 1.40; Mo 2.92 3.37 -2.26; Mo 3.93 -3.12 -0.04; Mo -4.39 0.64 -2.35; Mo -4.89 -1.29 -0.02; Mo -0.75 2.04 -4.59; N -0.65 -3.09 4.21; Mo 4.90 1.91 -0.03; Mo -2.56 -0.55 -4.60; Mo 1.98 2.04 -4.53; Mo -3.90 3.66 -0.01; Mo 2.89 -0.53 -4.53; N 3.25 1.33 4.23; N -2.61 2.44 4.22; Mo 4.76 -1.87 -2.27; Mo 1.08 -3.10 -4.56; Ta 0.00 0.22 5.64; Ta 3.90 -3.08 2.79; Mo -1.65 -3.11 -4.59; Ta -4.90 -1.39 2.81; Mo 5.84 -0.79 -0.03; Ta 4.87 1.89 2.80; Ta -3.92 3.57 2.80; Mo -5.85 1.47 -0.03; Mo -3.45 2.01 -4.58; N -3.59 -2.51 4.24; N 4.23 -1.42 4.24; N -4.56 0.25 4.25; Ta 0.97 -2.54 5.64; N 2.28 4.08 4.22; Ta -1.95 -1.99 5.65; Ta 2.92 -0.32 5.67; N 6.18 0.84 1.39; Ta -2.93 0.78 5.66; Ta -0.98 2.97 5.64; Ta 1.95 2.43 5.65; N 5.22 3.56 1.39; N -5.54 3.07 1.40; Ta 5.84 -0.85 2.81; Mo -5.28 3.20 -2.34; Ta -5.86 1.37 2.81; Mo 3.79 -3.11 -4.51; Mo 4.71 2.02 -4.51; Mo -6.19 -1.94 -2.33; Mo 5.66 3.24 -2.28; Mo 1.07 0.76 -6.79; N -6.51 -1.90 1.39; Mo 6.56 0.64 -2.30; Mo -5.28 -0.58 -4.55; Mo -4.36 -3.14 -4.56; Mo -1.64 0.78 -6.81; Mo -0.74 -1.80 -6.81; Mo 5.62 -0.56 -4.51; N 1.29 -0.88 7.08; N -1.62 -0.34 7.08; Mo 1.97 -1.82 -6.77; N 0.33 1.86 7.07; N 6.17 0.80 4.26; Ta 3.89 -3.07 5.68; N 5.20 3.55 4.25; N -5.54 3.01 4.26; Ta -4.88 -1.42 5.69; Mo -6.81 -3.51 -0.03; Ta 4.87 1.90 5.70; Ta -3.90 3.54 5.68; N -0.64 -3.10 7.07; Mo 3.79 0.73 -6.73; Mo -3.46 -1.80 -6.80; N -2.59 2.42 7.08; Mo -6.19 1.99 -4.54; N 3.24 1.35 7.11; N -6.51 -1.95 4.26; Mo 2.88 3.31 -6.76; Mo 0.17 -4.38 -6.79; Mo -4.37 0.75 -6.79; Ta 6.81 -3.59 2.81; Ta 5.84 -0.86 5.71; Ta -5.86 1.34 5.71; N -3.57 -2.53 7.09; N 4.21 -1.40 7.13; Mo 4.71 -1.85 -6.72; N -4.55 0.23 7.11; Mo -2.56 -4.36 -6.82; N 2.27 4.09 7.10; Ta -0.01 0.20 8.53; Mo 6.54 -3.15 -4.53; Ta 0.96 -2.54 8.53; Ta -1.92 -2.01 8.52; Ta 2.88 -0.29 8.55; Ta -2.88 0.75 8.55; Ta -0.96 2.95 8.52; Ta 1.92 2.45 8.53; Mo 0.19 -0.53 -9.07; Mo -5.27 3.31 -6.75; Mo -0.72 2.07 -9.07; Mo -6.19 -1.85 -6.74; Mo 5.62 3.29 -6.71; Mo 6.55 0.72 -6.73; Mo -2.55 -0.49 -9.07; Mo 2.01 1.96 -9.04; Mo 2.91 -0.64 -9.00; N 6.16 0.80 7.16; N -5.53 2.99 7.13; N 5.19 3.56 7.14; Mo 1.09 -3.14 -9.05; Mo -1.63 -3.06 -9.06; Ta 6.81 4.10 5.71; N -6.50 -1.96 7.15; Ta 3.86 -3.02 8.56; Mo -3.45 2.09 -9.05; Ta -4.84 -1.43 8.58; Ta -3.85 3.52 8.55; N -1.58 -0.40 9.90; N 1.25 -0.89 9.94; Ta 4.84 1.94 8.60; N 0.31 1.83 9.93; Mo 3.78 -3.23 -8.92; Mo 4.69 1.92 -8.95; N -2.53 2.40 9.84; Ta 5.83 -0.84 8.64; Ta -5.83 1.33 8.61; Mo -5.32 -0.52 -9.02; Mo -4.39 -3.06 -9.05; N 3.15 1.40 9.94; Mo 5.61 -0.62 -8.93; N -3.49 -2.54 9.82; N -4.45 0.23 9.84; N 4.10 -1.31 9.95; N -0.63 4.56 9.92; N 2.21 4.11 9.95; Mo -6.22 2.03 -8.94; Mo 1.24 0.64 -11.31; Mo -0.65 -1.71 -11.32; Mo -1.59 0.95 -11.32; Mo 6.52 -3.15 -8.92; N -5.41 2.97 9.84; Mo 2.11 -2.02 -11.30; Ta 6.83 4.10 8.62; N 5.07 3.66 9.96; N 6.11 0.87 10.02; Mo -3.50 -1.67 -11.20; Mo 3.99 0.38 -11.23; N -6.41 -1.98 9.90; Mo -4.35 0.90 -11.17; Mo 0.30 -4.40 -11.31; Mo 4.71 -2.16 -11.09; Mo -2.55 -4.16 -11.30; Mo 3.06 -4.68 -11.27; Mo -6.27 -1.80 -11.21; Mo -5.28 -4.31 -11.15; Mo -7.01 0.78 -11.15; Mo 5.69 -4.55 -11.13"}, "run_times": ["relaxations with the learned potential PET-MAD, which propose the guest's sites, 3 runs (128 to 187 atoms): 144 to 339 s each on 16 vCPUs (AMD EPYC, Intel Xeon).", "r²SCAN relaxation, 14 runs (128 to 187 atoms): 151 to 790 s each on 8 vCPUs (AMD EPYC, Intel Xeon).", "r²SCAN single point, with a search for lower electronic states, in the DFT code, 3 runs (128 to 187 atoms): 35 to 198 s each on one H200.", "r²SCAN single point, with a search for lower electronic states, in the DFT code, 5 runs (128 to 188 atoms): 50 to 324 s each on one H100.", "PBEsol stresses of the perfect crystal, for its lattice, in the DFT code (1 atoms): 5 s on 16 vCPUs (AMD EPYC).", "PBEsol single point, with a search for lower electronic states, in the DFT code, 2 runs (128 atoms): 269 to 489 s each on 16 vCPUs (AMD EPYC, Intel Xeon).", "RPBE stresses of the perfect crystal, for its lattice, in the DFT code (1 atoms): 4 s on 16 vCPUs (AMD EPYC).", "RPBE single point, with a search for lower electronic states, in the DFT code, 6 runs (128 to 188 atoms): 19 to 62 s each on one H100.", "RPBE single point, with a search for lower electronic states, in the DFT code (128 atoms): 164 s on 16 vCPUs (AMD EPYC).", "r²SCAN single point, with a search for lower electronic states, in the DFT code, 8 runs (187 atoms): 1,209 to 5,221 s each on 16 vCPUs (AMD EPYC, Intel Xeon).", "PBEsol single point, with a search for lower electronic states, in the DFT code, 5 runs (187 to 188 atoms): 27 to 57 s each on one H100.", "PBEsol single point, with a search for lower electronic states, in the DFT code, 2 runs (187 atoms): 28 to 43 s each on one H200.", "RPBE single point, with a search for lower electronic states, in the DFT code, 2 runs (187 atoms): 34 to 50 s each on one H200.", "r²SCAN relaxation (187 atoms): 22 s on one H200.", "r²SCAN relaxation, 3 runs (187 to 188 atoms): 873 to 1,107 s each on 16 vCPUs (AMD EPYC 9755, Intel Xeon 6975P-C).", "r²SCAN relaxation, 9 runs (187 to 188 atoms): 22 to 47 s each on one H100."]}